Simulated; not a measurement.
{"formula": "YZr5In6", "space_group": "Immm", "property": "magnetic ground state among collinear orders", "method": {"name": "r²SCAN", "program": "dft", "known_error": "On metals with no moment on V to Ni or in an f shell in our tests, it told rightly whether a magnet has a net moment or is an antiferromagnet in 4 of 7, gave moments to 7 of 18 that have no magnetic order, and made weak magnets' moments several times too large. Its competing phases and elements may have used any of our builds. Put on one zero, their energies agreed within 0.13 meV per atom in nine of ten, but about one magnetic run in fifty ended in another state."}, "notes": ["The moments are spins alone, and a site's is that within a sphere whose radius is about 0.4 of its atom's shortest bond.", "A label such as Zr2 counts that element's sites, in the structure's order."], "caution": "Some of these results are doubtful; see the notes after them.", "structure": {"cell": {"a": 4.51, "b": 8.899, "c": 13.506}, "sites": [["Y", "2a", 0, 0, 0], ["Zr", "2d", 0.5, 0, 0.5], ["Zr", "4i", 0, 0, 0.3342], ["Zr", "4j", 0.5, 0, 0.1722], ["In", "4h", 0, 0.2465, 0.5], ["In", "8l", 0, 0.2517, 0.168]], "relaxed_in": "r²SCAN", "starting_structure": "a calculated one from the Alexandria database"}, "values": {"magnetic_order": "ferromagnetic", "kind_of_order_is_decided_in_this_method": false, "net_moment_μB_per_formula_unit": 1.08, "magnetisation_T": 0.046, "site_moments_μB": {"Y": 0.2, "Zr2": -0.04, "Zr3": 0.29}, "spin_polarisation_at_fermi_level_percent": -5, "list_of_orders": [{"order": "spins opposed in none of the Zr3–Zr3 pairs at 4.51 Å, none at 4.65 Å and half at 5.41 Å", "energy_meV_per_magnetic_atom": 0.0}, {"order": "parallel spins (0.1 μB on Y and 0.2 μB on Zr)", "energy_meV_per_magnetic_atom": 0}, {"order": "spins opposed in none of the Zr3–Zr3 pairs at 4.51 Å, all at 4.65 Å and half at 5.41 Å (no moment on Y)", "energy_meV_per_magnetic_atom": 1.2}, {"order": "no moments", "energy_meV_per_magnetic_atom": 1.6}]}, "ground_state": {"method": "r²SCAN", "program": "dft", "energy_above_hull_meV_per_atom": 32}, "notes_on_the_results": {"notes": ["By their coarse meshes of k-points, the list's energies can be several meV off.", "The polarisation is averaged over about 0.1 eV, and is negative since it favours the minority spin.", "The magnetic order is undecided, since the lowest states are too close to rank with confidence. One of them has opposed spins and no net moment, and the values are for another. DFT often gives a metal weak moments that the real one lacks, so this one's may not be real.", "This is the lowest state found from nine collinear starts. The list's distances and energies, per magnetic atom, are from rougher runs with fewer k-points, on the structure relaxed from parallel spins. With the full k-points, and relaxed only where that promised a gain, the best other state lies 0.1 meV per magnetic atom higher. The list leaves out further states, from +2.6 up. The atoms that count as magnetic here are all of the Y and 2/5 of the Zr."]}}